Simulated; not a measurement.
{"formula": "FeRhI6", "space_group": "P-31m", "property": "band gap", "method": {"name": "HSE06, without phonons or spin–orbit coupling, but for the values that name the coupling", "program": "dft", "known_error": "In our tests on 44 magnetic insulators of 3d metals, HSE06 missed the measured gap, mostly an edge of absorption, by 0.7 eV on average, and was usually too wide."}, "notes": ["Whether the gap is direct is judged in the zone of the magnetic cell, which is twice as large as the crystal's primitive cell and folds its bands.", "That is with the moments along c, and is only an estimate, since a magnet's band edges may be other states in the two methods.", "The remaining notes are on the crystal's structure and ground state.", "r²SCAN+U+rVV10 can choose the wrong magnetic order, or give one to a crystal that really has none."], "caution": "The crystal's structure or ground state is in some doubt; see the notes after the results.", "structure": {"cell": {"a": 6.969, "c": 6.61}, "sites": [["Fe", "1a", 0, 0, 0], ["Rh", "1b", 0, 0, 0.5], ["I", "6k", 0.3111, 0, 0.2599]], "relaxed_in": "r²SCAN+U+rVV10 (U = 2.5 eV on Fe)", "starting_structure": "a calculated one from the Alexandria database"}, "values": {"band_gap_eV": 1.58, "gap_type": "indirect", "least_direct_gap_eV": 1.7, "band_gap_with_spin_orbit_eV": 1.39, "sizes_of_the_largest_moments_within_atomic_spheres_μB": {"Fe": 3.94}}, "ground_state": {"method": "r²SCAN+U+rVV10", "program": "dft", "energy_above_hull_meV_per_atom": 70, "band_gap_eV": 0.91, "band_gap_with_spin_orbit_eV": 0.72, "magnetic_order": "antiferromagnetic"}, "notes_on_the_results": {"notes": ["The gap with spin–orbit coupling is HSE06's, less the 0.19 eV that the coupling takes from the gap in r²SCAN+U+rVV10 on this structure.", "The remaining notes are on the crystal's structure and ground state.", "The crystal's relaxation began in space group C2/m with 8 atoms in the primitive cell, and ended within 0.03 Å of the higher symmetry of space group P-31m.", "The ground state's band edges weren't searched for again with spin–orbit coupling, so its gap with that may be too wide."]}, "run_times": {"this_property": ["HSE06 single point with band energies (16 atoms, 18 k-points, bands at 5 k-points, spin-polarised): 2.1 min on 32 vCPUs (Intel Xeon)."]}}